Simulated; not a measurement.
{"formula": "ZnSc3N2", "space_group": "P6_3/mmc", "property": "electric field gradients and quadrupole couplings", "method": {"name": "r²SCAN", "program": "dft", "known_error": "In our tests on 74 crystals, none a known magnet or with a U, 83 quadrupole couplings lay typically 10% from the measured ones, but small ones can be far off, and in four salts with nearly degenerate d orbitals Fe's Mössbauer splittings were mostly 1.6 to 3 times too large."}, "notes": ["The gradients are for atoms at rest. Vzz is the tensor's principal value of largest size. A coupling is the size of eQVzz/h, for the isotope's tabulated quadrupole moment Q (Stone, IAEA, INDC(NDS)-0833, 2021). A site's number counts its element's sites in the structure's order.", "The gradients are those of the magnetic state, whose order, uneven filling of the orbitals or slight distortion can give a site a gradient or an asymmetry that the structure's symmetry forbids. Where it makes a site's atoms differ, the largest is given. An NQR line leaves out the hyperfine field of that order, which would split it."], "caution": "Some of these results are doubtful; see the notes after them.", "values": {"sites": {"Zn": {"Vzz_1e21_V_per_m2": -11.3, "asymmetry": 0.0, "isotope": "67Zn", "quadrupole_coupling_size_MHz": 33.3, "highest_NQR_line_MHz": 9.98}, "Sc1": {"Vzz_1e21_V_per_m2": -0.21, "asymmetry": 0.0, "Vzz_axis": "along c", "isotope": "45Sc", "quadrupole_coupling_size_MHz": 1.1, "highest_NQR_line_MHz": 0.236}, "Sc2": {"Vzz_1e21_V_per_m2": 0.55, "asymmetry": 0.0, "Vzz_axis": "along c", "isotope": "45Sc", "quadrupole_coupling_size_MHz": 2.92, "highest_NQR_line_MHz": 0.626}, "N": {"Vzz_1e21_V_per_m2": 0.27, "asymmetry": 0.0, "isotope": "14N", "quadrupole_coupling_size_MHz": 0.135, "highest_NQR_line_MHz": 0.101}}}, "structure": {"cell": {"a": 3.192, "c": 19.443}, "sites": [["Zn", "2b", 0, 0, 0.25], ["Sc", "2a", 0, 0, 0], ["Sc", "4f", "1/3", "2/3", 0.1299], ["N", "4f", "1/3", "2/3", 0.5684]], "relaxed_in": "r²SCAN", "starting_structure": "a calculated one from the Open Quantum Materials Database"}, "ground_state": {"method": "r²SCAN", "program": "dft", "energy_above_hull_meV_per_atom": 97, "magnetic_order": "ferromagnetic", "kind_of_order_is_decided_in_this_method": false}, "notes_on_the_results": {"notes": ["At Zn and N, a coarser mesh of k-points may change the gradient by up to a quarter, or by 0.04 × 10²¹ V/m² where it is small.", "The remaining notes are on the crystal's structure and ground state.", "DFT often gives a metal weak moments that the real one lacks, so this one's may not be real."]}, "run_times": {"this_property": ["r²SCAN single point with electric field gradients, 2 runs (12 atoms, spin-polarised): 29 s (768 k-points) and 43 s (1,600 k-points) on 16 vCPUs."]}}